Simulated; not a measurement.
{"formula": "Sm2Pt3Ge5", "space_group": "Ibam", "property": "optical response and colour of a metal", "method": {"name": "r²SCAN", "program": "our DFT code", "known_error": "In our tests on 21 metals, its reflectance near 633 nm missed the measured one by 4 percentage points in the median, but by 19 to 28 in copper, TiN and AuAl₂, and in an earlier test by 38 in VN."}, "notes": ["The spectrum is that of independent particles, without local fields or spin–orbit coupling. The free electrons' damping isn't calculated, but taken as 0.1 eV. The transitions between bands are smeared by 0.1 eV, and their lifetimes, which would smooth peaks and dips, are left out.", "A reflectance is a flat surface's at normal incidence, and the colour is that of its mirror reflection in daylight. They and ε are means over polarisations. The film is free-standing and has that mean ε, and the sunlight is AM1.5G. The sphere is far smaller than the wavelength, and a value for a range is a mean over photon energy.", "The 4f electrons of Sm are held in the core, so every transition from or to them is missing.", "The lowest plasmon is taken as the first energy at which ε₁ rises through zero with an ε₂ under 2, or under 5 if that zero is sharp. The strongest peak of energy loss can lie far higher. Over 8 eV ε₁ often grazes zero, so the plasmon can be many eV wide, and another zero could have counted. Its energy hasn't been tested against measurement.", "The remaining notes are on the crystal's structure and ground state.", "Sm is calculated as trivalent, with its 4f electrons held in the core, so their moment and levels are left out. Its PAW file is pslibrary's, regenerated with an added f projector that was set by agreement with VASP.", "The ground state's values with spin–orbit coupling are our DFT code's without it, plus the changes that VASP finds in r²SCAN, since our DFT code can't add it with our PAW files that hold 4f electrons in the core."], "values": {"unscreened_plasma_energy_of_free_electrons_eV": 3.07, "least_unscreened_plasma_energy_over_polarisations_eV": 2.23, "polarisation_of_plasmon_and_onset": "along b", "lowest_plasmon_eV": 16.46, "interband_onset_eV": null, "reflectance_percent": {"450 nm": 50, "550 nm": 48, "633 nm": 53, "650 nm": 54}, "permittivity_at_633_nm": {"ε1": 0.47, "ε2": 19}, "interband_ε2": {"0.5 eV": 56, "0.75 eV": 39, "1 eV": 33, "1.25 eV": 28, "1.5 eV": 26, "2 eV": 18, "3 eV": 15, "5 eV": 8.2}, "colour_CIELAB": {"L*": 76, "a*": 2, "b*": 0, "C*": 2}, "sunlight_absorbed_by_an_opaque_piece_percent": 44, "daylight_through_a_10_nm_film_percent": 25, "width_of_hyperbolic_range_eV": 0.0, "absorption_of_a_small_sphere_in_water_um2_per_um3": {"400 to 700 nm": 14, "700 to 1350 nm": 5.1}, "mean_interband_ε2_from_800_to_2500_nm": 34}, "structure": {"cell": {"a": 10.188, "b": 11.77, "c": 6.302}, "sites": [["Sm", "8j", 0.228, 0.3689, 0], ["Pt", "4a", 0, 0, 0.25], ["Pt", "8j", 0.1102, 0.6389, 0], ["Ge", "4b", 0.5, 0, 0.25], ["Ge", "8g", 0, 0.2271, 0.25], ["Ge", "8j", 0.1544, 0.1055, 0]], "relaxed_in": "r²SCAN", "starting_structure": "a calculated one from the Materials Project"}, "ground_state": {"method": "r²SCAN", "program": "our DFT code", "energy_above_hull_meV_per_atom": 20, "magnetic_order_without_4f_moments": "none"}, "notes_on_the_results": {"notes": ["The free electrons' plasma energy is 3.07 eV (2.2 along a, 3.6 along b and 3.2 along c). The plasmon is given for light polarised along b, where the crystal conducts best. That polarisation's ε₁ first rises through zero at 1.03 eV, but with an ε₂ of 31 that is too damped to count as a plasmon. The lowest zero that is sharp, or has little loss, is the plasmon at 16.46 eV.", "For light polarised along b, the ε₂ of the transitions between bands is already over 1 at 0.3 eV, the lowest energy that is looked at, so no onset is given. A clear window, in which it stays under 1 just above the plasmon, is looked for only where the plasmon lies under 5 eV.", "At 633 nm, by axis, ε is 2.4 + 23i along a, −1.3 + 15i along b and 0.31 + 19i along c. Depending on the polarisation, it reflects 54% along a, 51% along b and 53% along c, a contrast of 3 points.", "The absorption of a small sphere of it in water has no strong, clear peak between 0.5 and 5 eV, but rises to 59 μm² per μm³ by 5 eV. The sphere's plasmon needs ε₁ near −3.5 and a small ε₂.", "From 0.33 eV to 2.03 eV, ε₁ is negative for one polarisation and positive for another, and that is the widest of several such stretches. But to count as hyperbolic it has to be larger in size than ε₂ in both, and no such range is 0.05 eV wide. Within that stretch it comes nearest at 0.57 eV, where ε is 27 + 38i along a, −36 + 51i along b and −44 + 69i along c."]}, "run_times": {"this_property": ["Our DFT code, r²SCAN single point with independent-particle optics (20 atoms, 192 k-points, 308 bands, k·p interpolation between the k-points): 2.4 min on 16 vCPUs (AMD EPYC)."]}}